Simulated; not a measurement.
{"formula": "Sr2FeOsO6", "space_group": "Fm-3m", "property": "altermagnetism and spin splitting", "method": {"name": "r²SCAN+U (U = 2.5 eV on Fe)", "program": "dft", "known_error": "Its classing of a given order agreed with a second analysis for all 137 antiferromagnets in our tests, so it is as sure as the calculated order and structure."}, "notes": ["These values belong to the calculated collinear order, which may well not be the real one, and another order would have others.", "The values leave out spin–orbit coupling.", "The remaining notes are on the crystal's structure and ground state.", "A real form can lie above another if it is made at high pressure or temperature. DFT can also misrank two forms, as r²SCAN puts rutile above anatase, and hcp Co above bcc.", "The magnetic orders were compared without spin–orbit coupling, which is strong on Os, and can change which is lowest.", "r²SCAN+U can choose the wrong magnetic order, or give one to a crystal that really has none."], "caution": "The crystal's structure or ground state is in some doubt; see the notes after the results.", "structure": {"cell": {"a": 7.88}, "sites": [["Sr", "8c", 0.25, 0.25, 0.25], ["Fe", "4a", 0, 0, 0], ["Os", "4b", 0.5, 0.5, 0.5], ["O", "24e", 0.2531, 0, 0]], "relaxed_in": "r²SCAN+U (U = 2.5 eV on Fe)", "starting_structure": "a calculated one from the Materials Project"}, "values": {"is_altermagnet": false, "largest_spin_moment_within_a_sphere_μB": 3.95}, "ground_state": {"method": "r²SCAN+U", "program": "dft", "energy_above_hull_meV_per_atom": 8, "magnetic_order": "antiferromagnetic"}, "notes_on_the_results": {"notes": ["In the calculated order, spins are opposed in 2/3 of the Fe–Os pairs at 3.94 Å and in 2/3 of the Fe–Fe pairs at 5.57 Å. The real crystal's pattern can be another.", "It isn't an altermagnet, since a translation takes one spin's atoms to the other's, which makes the two spins' bands the same at every k-point. None of the orders that were searched is one.", "The remaining notes are on the crystal's structure and ground state.", "The crystal lies 8 meV per atom above another structure of this formula, one from our own calculations in space group I4/m.", "In its magnetic order, a distortion strains the crystal by up to 0.8%, which is averaged out in the structure that is given.", "The crystal has moments on Os, which has no U, and in our tests on such compounds the gap in r²SCAN+U was typically a third of HSE06's."]}}